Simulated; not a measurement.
{"formula": "Rb2MnFe(CN)6", "space_group": "R-3m", "property": "relaxed structure and formation energy", "method": {"name": "r²SCAN", "program": "dft", "known_error": "On compounds other than oxides and halides in our tests, it missed measured formation enthalpies by 0.06 eV per atom and volumes by 1.6% on average. Its competing phases and elements may have used any of our builds. Put on one zero, their energies agreed within 0.13 meV per atom in nine of ten, but about one magnetic run in fifty ended in another state."}, "notes": ["A learned potential took the relaxation's first steps, and DFT finished it. No distortion of lower symmetry was looked for, except any that an order of spins or orbitals brings, so the crystal may be unstable against one.", "The hull is built from a list of measured and predicted phases of these elements, in the same method. Most of those were relaxed by a learned potential and then loosely by DFT, which in a few left the potential's cell as it was.", "In our tests the cohesive energies of 22 transition metals missed by 0.4 eV per atom on average, and a compound carries its elements' errors in proportion.", "Its gap is called direct or indirect in the zone of the magnetic cell, which is twice as large as the crystal's primitive cell and folds its bands.", "r²SCAN can choose the wrong magnetic order, or give one to a crystal that really has none."], "caution": "Some of these results are doubtful; see the notes after them.", "structure": {"cell": {"a": 7.451, "c": 17.841}, "sites": [["Rb", "6c", 0, 0, 0.2412], ["Mn", "3a", 0, 0, 0], ["Fe", "3b", 0, 0, 0.5], ["C", "18h", 0.1193, 0.8807, 0.5597], ["N", "18h", 0.1382, 0.8618, 0.0712]], "relaxed_in": "r²SCAN", "before_relaxation": {"source": "a calculated one from the Materials Project", "space_group": "Fm-3m", "cell": {"a": 10.042}, "sites": [["Rb", "8c", 0.25, 0.25, 0.25], ["Mn", "4a", 0, 0, 0], ["Fe", "4b", 0.5, 0.5, 0.5], ["C", "24e", 0.3119, 0, 0], ["N", "24e", 0.194, 0, 0]]}}, "values": {"formation_energy_eV_per_atom": -0.235, "energy_above_hull_meV_per_atom": 40, "cohesive_energy_eV_per_atom": 5.47, "band_gap_eV": 2.95, "gap_is_direct": false, "least_direct_gap_eV": 2.97, "density_g_per_cm3": 2.54, "volume_Å3_per_atom": 17.87, "magnetic_order": "antiferromagnetic", "kind_of_order_is_decided_in_this_method": false, "net_moment_μB_per_formula_unit": 0.0, "dimensions_of_bonding": 3, "is_polar": false, "nearest_neighbours_Å": {"C–N": 1.17, "Fe–C": 1.87, "Mn–N": 2.19, "Rb–N": 3.52}, "neighbours": {"Rb": "12 N (3 at 3.52, 6 at 3.76 and 3 at 3.85 Å) and 12 C (3 at 3.66, 6 at 3.78 and 3 at 3.87 Å)", "Mn": "6 N at 2.19 Å [MnN₆ octahedron]", "Fe": "6 C at 1.87 Å [FeC₆ octahedron]", "C": "1 N at 1.17 Å, 1 Fe at 1.87 Å (N–C–Fe 178°) and 4 Rb (1 at 3.66, 2 at 3.78 and 1 at 3.87 Å)", "N": "1 C at 1.17 Å, 1 Mn at 2.19 Å (C–N–Mn 178°) and 4 Rb (1 at 3.52, 2 at 3.76 and 1 at 3.85 Å)"}, "lowest_mixture_of_other_formulas": [{"formula": "MnCN2", "space_group": "P6_3/mmc", "share_of_atoms": 0.25, "formation_energy_eV_per_atom": -0.31, "structure_is_from": "our own calculations"}, {"formula": "Rb2CN2", "space_group": "C2/m", "share_of_atoms": 0.234, "formation_energy_eV_per_atom": -0.561, "structure_is_from": "the Materials Project"}, {"formula": "C", "share_of_atoms": 0.203}, {"formula": "RbC2N3", "space_group": "P2_1/c", "share_of_atoms": 0.188, "formation_energy_eV_per_atom": -0.251, "structure_is_from": "the Materials Project"}, {"formula": "FeN", "space_group": "F-43m", "share_of_atoms": 0.125, "formation_energy_eV_per_atom": -0.15, "structure_is_from": "the Materials Project"}], "energy_above_that_mixture_meV_per_atom": 40}, "notes_on_the_results": {"notes": ["The crystal's relaxation began in space group Fm-3m with 16 atoms in the primitive cell, and didn't keep that symmetry.", "The formation energy is relative to bcc Rb, antiferromagnetic δ-Mn (lower in r²SCAN than its usual form), ferromagnetic bcc Fe, graphite and N₂ molecules.", "The MnCN₂ in the mixture lies 6 meV per atom below a measured form, which is in space group R-3m (COD 1100721).", "Another structure of this formula, one from the Materials Project in space group Fm-3m, is level with the crystal, and has nearly the same volume.", "The magnetic order is undecided, since the lowest states are too close to rank with confidence. The spins lie 7.4 Å or more apart and hardly couple, so they would be paramagnetic at all but the lowest temperatures.", "Without a U, the gap in r²SCAN of a compound with moments on an open d shell can be several times too narrow."]}, "run_times": {"relaxation_and_ground_state": ["The learned potential PET-OMat, first guess at the structure, which DFT may not use (16 atoms): 8 s on 4 vCPUs (AMD EPYC).", "r²SCAN single point, 7 runs (16 atoms): from 12 s (6×6×6 k-mesh, light settings) to 37 s (144 k-points, spin-polarised) on 4 vCPUs (Intel Xeon), summing to 2.4 min.", "r²SCAN single point, 7 runs (spin-polarised, light settings): from 15 s (32 atoms, 108 k-points) to 34 s (64 atoms, 64 k-points) on 16 vCPUs (Intel Xeon), summing to 2.6 min.", "r²SCAN relaxation, 3 runs (16 atoms, spin-polarised): from 26 s (7×7×7 k-mesh, 2 steps) to 69 s (5×5×5 k-mesh, 7 steps) on 16 vCPUs (Intel Xeon), summing to 2.2 min.", "r²SCAN single point, 6 runs (16 atoms, spin-polarised, light settings): from 17 s (4×4×4 k-mesh) to 34 s (256 k-points) on 4 vCPUs (Intel Xeon), summing to 2.5 min.", "r²SCAN single point (32 atoms, 108 k-points, spin-polarised, light settings): 32 s on 16 vCPUs (Intel Xeon).", "r²SCAN relaxation, 5 runs (spin-polarised): from 7 s (16 atoms, 75 k-points, 6 steps) to 45 s (32 atoms, 108 k-points, 2 steps) on 16 vCPUs, summing to 1.8 min.", "r²SCAN relaxation (16 atoms, 3×3×3 k-mesh, spin-polarised, 7 steps): 22 s on 4 vCPUs (Intel Xeon).", "r²SCAN single point with band energies, 2 runs (32 atoms, 108 k-points, spin-polarised): 42 s (bands at 19 k-points) and 81 s (bands at 27 k-points) on 16 vCPUs (Intel Xeon).", "Together these used 2.8 vCPU-hours."]}}